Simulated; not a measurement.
{"formula": "ScMnPt2", "space_group": "Pmmm", "property": "altermagnetism and spin splitting", "method": {"name": "r²SCAN", "program": "dft", "known_error": "Its classing of a given order agreed with a second analysis for all 137 antiferromagnets in our tests, so it is as sure as the calculated order and structure."}, "notes": ["In the calculated order, spins are opposed in all of the Mn–Mn pairs at 3.21 Å and in none at 3.45 Å. The real crystal's pattern can be another.", "The values leave out spin–orbit coupling.", "The remaining notes are on the crystal's structure and ground state.", "r²SCAN can give a metal moments that are too large, or that the real one lacks, and can choose the wrong order."], "caution": "The crystal's structure or ground state is in some doubt; see the notes after the results.", "values": {"is_altermagnet": false, "largest_spin_moment_within_a_sphere_μB": 4.18}, "structure": {"cell": {"a": 3.211, "b": 3.455, "c": 5.87}, "sites": [["Sc", "1a", 0, 0, 0], ["Mn", "1c", 0, 0, 0.5], ["Pt", "2t", 0.5, 0.5, 0.2594]], "relaxed_in": "r²SCAN", "starting_structure": "a calculated one from the Alexandria database"}, "ground_state": {"method": "r²SCAN", "program": "dft", "energy_above_hull_meV_per_atom": 26, "magnetic_order": "antiferromagnetic"}, "notes_on_the_results": {"notes": ["It isn't an altermagnet, since a translation takes one spin's atoms to the other's, which makes the two spins' bands the same at every k-point. None of the orders that were searched is one.", "The remaining notes are on the crystal's structure and ground state.", "The crystal's relaxation began in space group P4/mmm with 4 atoms in the primitive cell, and didn't keep that symmetry.", "The crystal lies 26 meV per atom above another structure of this formula, one from OQMD in space group P4/mmm.", "Against the structure on which the magnetic orders were first compared, the lowest one's relaxation strains the crystal by up to 3.8%."]}}